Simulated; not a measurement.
{"formula": "RbFe(SO4)2", "space_group": "P-3", "property": "dielectric response", "method": {"name": "r²SCAN+U (U = 2.5 eV on Fe) finite displacements for the vibrations and the Born charges, by forces and Berry phases, and HSE06 perturbation theory for the electronic permittivity, at 0 K, in its magnetic order and averaged over that order's domains", "program": "dft", "known_error": "In our tests of this method on magnetic insulators in which HSE06 gave a value, most of them with a U, the electronic permittivity was typically 5% from the measured one (12 crystals, whose mean errors reached 10%), and the static one typically 7% (15, many measured at room temperature, whose mean errors reached 21%)."}, "notes": ["Perturbation theory here doesn't take r²SCAN with spin, so the electronic permittivity is HSE06's, on the same structure.", "The indices and the reflectance, at normal incidence, hold well below the gap and above the vibrations, and the polarisability is by Clausius and Mossotti's relation. A single permittivity is a mean over directions, and the single index and the reflectance follow from the mean electronic permittivity. The principal indices are listed lowest first, and the birefringence is their spread.", "Tensors have x along a and y in the plane of a and b, and a Born tensor is that of the atom at its site's listed position, with a row for each direction of the field. An element's sites are numbered in the structure's order.", "The listed frequencies are harmonic, at Γ and transverse, with each degenerate set given once. Stability away from Γ wasn't calculated.", "The remaining notes are on the crystal's structure and ground state.", "In our tests on oxides, the gap in r²SCAN with a U missed measured ones by 0.5 eV on average, and was about as often too wide as too narrow.", "r²SCAN+U can choose the wrong magnetic order, or give one to a crystal that really has none."], "values": {"static_permittivity": 7.89, "electronic_permittivity": 2.73, "ionic_permittivity": 5.16, "refractive_index": 1.65, "principal_refractive_indices": [1.609, 1.673, 1.673], "birefringence": 0.064, "reflectance_below_the_gap": 0.06, "electronic_polarisability_Å3_per_formula_unit": 14.9, "static_permittivity_tensor": [[8.29, 0, 0], [0, 8.29, 0], [0, 0, 7.08]], "electronic_permittivity_tensor": [[2.8, 0, 0], [0, 2.8, 0], [0, 0, 2.59]], "born_charges_e": [{"site": "Rb", "mean": 1.3, "tensor": [[1.21, 0.01, 0], [-0.01, 1.21, 0], [0, 0, 1.48]]}, {"site": "Fe", "mean": 3.9, "tensor": [[4.34, 0.8, 0], [-0.8, 4.34, 0], [0, 0, 3.02]]}, {"site": "S", "mean": 4.19, "tensor": [[4.46, -0.92, 0], [0.92, 4.46, 0], [0, 0, 3.63]]}, {"site": "O1", "mean": -1.46, "tensor": [[-1.11, 0.12, 0], [-0.12, -1.11, 0], [0, 0, -2.17]]}, {"site": "O2", "mean": -1.77, "tensor": [[-1.09, -0.1, 0.04], [-0.36, -2.99, 1.03], [0.06, 0.69, -1.24]]}], "infrared_active_frequencies_cm-1": [73, 73, 144, 211, 245, 376, 435, 565, 641, 1019, 1030, 1194], "permittivity_that_each_adds": [0.48, 1.11, 0.2, 0.06, 2.3, 0.15, 0.08, 0.05, 0.07, 0.02, 0.53, 0.11], "other_optical_frequencies_cm-1": [109, 183, 185, 306, 450, 578, 628, 1027, 1033, 1273], "highest_polar_longitudinal_frequency_cm-1": 1275}, "structure": {"cell": {"a": 4.871, "c": 8.328}, "sites": [["Rb", "1a", 0, 0, 0], ["Fe", "1b", 0, 0, 0.5], ["S", "2d", "1/3", "2/3", 0.2964], ["O", "2d", "1/3", "2/3", 0.1222], ["O", "6g", 0.0703, 0.36, 0.3569]], "relaxed_in": "r²SCAN+U (U = 2.5 eV on Fe)", "starting_structure": "a calculated one from the Materials Cloud three-dimensional crystals database, as copied in the data set Massive Atomic Diversity"}, "ground_state": {"method": "r²SCAN+U", "program": "dft", "energy_above_hull_meV_per_atom": 0, "magnetic_order": "antiferromagnetic"}, "notes_on_the_results": {"notes": ["Of the 5.16 that the ions add to the mean permittivity, 2.30 comes from the vibration at 245 cm⁻¹ (kinetic energy 64% Fe and 32% O), 1.11 from that at 73 cm⁻¹ (73% Rb and 17% O) and 0.53 from that at 1030 cm⁻¹ (59% O and 40% S). The lowest vibration that adds 0.1 or more is at 73 cm⁻¹ (67% Rb and 20% O), and adds 0.48. The polar vibrations' mean frequency, weighted by what each adds and taken over inverse squares, is 122 cm⁻¹.", "The lowest optical vibration's kinetic energy is 67% Rb and 20% O, and the highest one's 56% O and 44% S.", "The structure's symmetry forbids piezoelectricity.", "For comparison, the crystal was relaxed again and calculated wholly in PBEsol, with a U of 3.5 eV on Fe. Its volume there is 0.9% larger. Its gap on the k-mesh is then 2.05 eV. That gives a mean electronic permittivity of 3.19 and a static one of 9.64, with the lowest vibration at 63 cm⁻¹. That relaxation, and any run in PBEsol with phonons or Berry phases, count in this record's times, but not in its values."]}, "run_times": {"this_property": ["r²SCAN+U finite-difference Γ-point phonons with their ground state (24 atoms, 48 k-points, spin-polarised): 12 min on 16 vCPUs (AMD EPYC).", "r²SCAN+U single point with Berry-phase polarisation, 37 runs (24 atoms, 96 k-points, spin-polarised): 23 to 58 s each on 16 vCPUs (AMD EPYC), summing to 22 min.", "HSE06 single point (24 atoms, 16 k-points, spin-polarised): 44 s on 16 vCPUs (AMD EPYC).", "HSE06 DFPT permittivity and Born charges with their ground state (24 atoms, 16 k-points, further k-points of its own for the field's response, spin-polarised): 5.0 min on 32 vCPUs (AMD EPYC).", "PBEsol+U single point (24 atoms, 24 k-points, spin-polarised): 19 s on 4 vCPUs (AMD EPYC).", "PBEsol+U single point (24 atoms, 128 k-points, spin-polarised): 14 s on 16 vCPUs (AMD EPYC).", "PBEsol+U relaxation (24 atoms, 24 k-points, spin-polarised, 6 steps): 14 s on 16 vCPUs (AMD EPYC).", "PBEsol+U single point with band energies, 2 runs (24 atoms, 128 k-points, spin-polarised): 19 s (bands at 14 k-points) and 28 s (bands at 110 k-points) on 16 vCPUs (AMD EPYC).", "PBEsol+U DFPT Γ-point phonons, permittivity and Born charges with their ground state (24 atoms, 48 k-points, further k-points of its own for the field's response, spin-polarised): 2.2 min on 16 vCPUs (AMD EPYC).", "Together these used 13 vCPU-hours."]}}